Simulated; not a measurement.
{"formula": "Ba2B2O5", "space_group": "P2_1/c", "property": "spin–orbit splittings at the band edges", "method": {"name": "r²SCAN with spin–orbit coupling", "program": "dft", "known_error": "In our tests on 11 semiconductors with no atom heavier than tellurium, r²SCAN's split-off energies were typically 5% under the measured ones (in Carrier and Wei, arXiv:cond-mat/0403409), while its gaps are usually too narrow, and its spin splittings have had only one test against measurement (Sakano et al., arXiv:1205.3005)."}, "notes": ["The bands, and so the gap, were made self-consistent with spin–orbit coupling, with no atom moved.", "The crystal has an inversion, which with time reversal keeps every level twofold, so no band's spins are split.", "Coordinates of k are in the reciprocal axes of the conventional cell.", "The remaining notes are on the crystal's structure and ground state.", "The gap in r²SCAN is typically 20 to 30% too narrow, by our tests."], "structure": {"cell": {"a": 10.316, "b": 4.36, "c": 12.827, "beta": 102.1}, "sites": [["Ba", "4e", 0.0733, 0.2242, 0.1583], ["Ba", "4e", 0.4108, 0.7047, 0.112], ["B", "4e", 0.2076, 0.1944, 0.4391], ["B", "4e", 0.3153, 0.6994, 0.8225], ["O", "4e", 0.0835, 0.2165, 0.3788], ["O", "4e", 0.2111, 0.7374, 0.2422], ["O", "4e", 0.2481, 0.1831, 0.0381], ["O", "4e", 0.3084, 0.0165, 0.4053], ["O", "4e", 0.4399, 0.6889, 0.3282]], "relaxed_in": "r²SCAN", "starting_structure": "a calculated one from the Materials Project"}, "values": {"r²SCAN_gap_without_the_coupling_eV": 4.59, "r²SCAN_gap_with_the_coupling_eV": 4.59, "valence_top_at": "zone-boundary point k = (0.5, 0, 0)", "conduction_bottom_at": "Γ", "valence_spin_splitting_meV": 0, "valence_spin_splitting_coefficient_α_eV_Å": 0, "conduction_spin_splitting_meV": 0, "conduction_spin_splitting_coefficient_α_eV_Å": 0}, "ground_state": {"method": "r²SCAN", "program": "dft", "energy_above_hull_meV_per_atom": 11, "magnetic_order": "none"}, "notes_on_the_results": {"notes": ["Without the coupling, neither edge is a threefold level that lies clear of the other bands, so no split-off energy is given.", "The remaining notes are on the crystal's structure and ground state.", "Another structure of this formula, one from the Materials Project in space group P2_1/c too but with its atoms arranged differently, lies 6 meV per atom below the crystal."]}, "run_times": {"this_property": ["r²SCAN+SOC single point with band energies (36 atoms, 18 k-points, with a search for the band edges over many further k-points): 36 s on 16 vCPUs (Intel Xeon)."]}}